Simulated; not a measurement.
{"formula": "Cs3MgH5", "space_group": "I4/mcm", "property": "electronic permittivity and Born charges", "method": {"name": "HSE06 perturbation theory, with the ions held, on the structure from r²SCAN", "program": "dft", "known_error": "In our tests of HSE06 on 19 crystals without moments, the electronic permittivity was typically 2% from the measured one, and at worst 35% too low."}, "notes": ["The indices and the reflectance, at normal incidence, hold well below the gap and above the vibrations, and the polarisability is by Clausius and Mossotti's relation. A single permittivity is a mean over directions, and the single index and the reflectance follow from the mean electronic permittivity. The principal indices are listed lowest first, and the birefringence is their spread.", "Tensors have x along a and y in the plane of a and b, and a Born tensor is that of the atom at its site's listed position, with a row for each direction of the field. An element's sites are numbered in the structure's order.", "The structure's stability wasn't tested in HSE06.", "The remaining notes are on the crystal's structure and ground state.", "The gap in r²SCAN is typically 20 to 30% too narrow, by our tests."], "values": {"electronic_permittivity": 2.89, "refractive_index": 1.7, "principal_refractive_indices": [1.697, 1.697, 1.704], "birefringence": 0.008, "reflectance_below_the_gap": 0.067, "electronic_polarisability_Å3_per_formula_unit": 20.4, "electronic_permittivity_tensor": [[2.88, 0, 0], [0, 2.88, 0], [0, 0, 2.9]], "born_charges_e": [{"site": "Cs1", "mean": 1.2, "tensor": [[1.19, 0, 0], [0, 1.19, 0], [0, 0, 1.2]]}, {"site": "Cs2", "mean": 1.14, "tensor": [[1.15, 0.01, 0], [0.01, 1.15, 0], [0, 0, 1.13]]}, {"site": "Mg", "mean": 1.3, "tensor": [[1.24, 0, 0], [0, 1.24, 0], [0, 0, 1.43]]}, {"site": "H1", "mean": -1.1, "tensor": [[-1.1, 0.04, 0], [-0.04, -1.1, 0], [0, 0, -1.09]]}, {"site": "H2", "mean": -0.92, "tensor": [[-0.91, -0.05, -0.07], [-0.05, -0.91, -0.07], [-0.06, -0.06, -0.95]]}]}, "structure": {"cell": {"a": 8.327, "c": 12.77}, "sites": [["Cs", "4a", 0, 0, 0.25], ["Cs", "8h", 0.1792, 0.6792, 0], ["Mg", "4b", 0, 0.5, 0.25], ["H", "4c", 0, 0, 0], ["H", "16l", 0.1256, 0.6256, 0.3373]], "relaxed_in": "r²SCAN", "starting_structure": "a measured one, of the deuterated compound, from the Crystallography Open Database"}, "ground_state": {"method": "r²SCAN", "program": "dft", "energy_above_hull_meV_per_atom": 0, "magnetic_order": "none"}, "run_times": {"this_property": ["HSE06 single point (18 atoms, 16 k-points): 12 s on 16 vCPUs (AMD EPYC).", "HSE06 DFPT permittivity and Born charges with their ground state (18 atoms, 16 k-points, further k-points of its own for the field's response): 31 s on 32 vCPUs (AMD EPYC).", "Together these used 20 vCPU-minutes."]}}